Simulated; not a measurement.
{"formula": "SrAg2GeF8", "space_group": "P2/m", "property": "surface energy and band edges", "of": {"face": "(1 0 1)", "termination": "F, with F at 0.94 Å beneath it as cut"}, "method": {"name": "r²SCAN on a slab, with HSE06 for the band edges that are marked so", "program": "dft", "known_error": "In our tests on ten faces, ionisation energies were on average 0.4 eV off in HSE06 and 0.8 in r²SCAN, and up to 1.1 and 1.7 too low (MgO), and seven faces' affinities 0.3 and 0.4 eV off on average, and up to 0.9 and 1.2; the surface energy is untested."}, "notes": ["The cut isn't flat, but goes round some atoms.", "The cut breaks 7.4 Ag–F (2.48 Å) and 3.7 Sr–F (2.44 Å) bonds per nm², for the two new faces together.", "The slab is bare and stoichiometric. A learned potential (PET-OMat) chose its cut and starting positions, from which r²SCAN relaxed it, with its middle held. A reconstruction may have been missed.", "The remaining notes are on the crystal's structure and ground state.", "r²SCAN puts Cu's and Ag's filled d levels too high, so such a compound's gap is typically 1 to 2 eV too narrow, and can close."], "caution": "Some of these results are doubtful; see the notes after them.", "structure": {"cell": {"a": 4.37, "b": 7.218, "c": 5.602, "beta": 96.47}, "sites": [["Ag", "2i", 0, 0.2575, 0], ["Sr", "1g", 0.5, 0, 0.5], ["Ge", "1h", 0.5, 0.5, 0.5], ["F", "2m", -0.0013, 0, 0.2587], ["F", "2n", 0.1477, 0.5, 0.3045], ["F", "4o", 0.3754, 0.3146, 0.6866]], "relaxed_in": "r²SCAN", "starting_structure": "a calculated one from the Alexandria database", "slab": {"atoms": 72, "thickness_A": 19.5, "surface_cell": {"a": 7.22, "b": 7.48, "gamma": 90.0}}}, "values": {"surface_energy_J_per_m2": null, "ionisation_energy_eV": 6.42, "electron_affinity_eV": 4.23, "ionisation_energy_hse06_eV": 7.47, "electron_affinity_hse06_eV": 3.77, "gap_at_face_eV": 2.19, "tensile_surface_stress_averaged_over_directions_N_per_m": 0.3, "outer_atoms_move_out_from_slab_middle_A": {"F": -0.72}}, "ground_state": {"method": "r²SCAN", "program": "dft", "energy_above_hull_meV_per_atom": 69, "magnetic_order": "none"}, "notes_on_the_results": {"notes": ["Relaxed in a learned potential, the crystal would itself distort in this face's cell. That may have lowered the surface energy by up to 0.03 J/m², so it isn't given as a value. The slab's free planes may have distorted too, so its other values are less sure.", "Relaxing moves F atoms by up to 1.9 Å, so the values are of a face that has rearranged, and may no longer end as it was cut."]}, "run_times": {"this_property": ["The learned potential PET-OMat, first guess at the structure, which DFT may not use (12 atoms): 17 s on 4 vCPUs (Intel Xeon).", "The learned potential PET-OMat, screening and relaxations of candidate slabs, 4 runs (at most 128 atoms): from 2.1 min (1 face) to 9.3 min (14 faces) on 16 vCPUs, summing to 18 min.", "r²SCAN relaxation in a fixed cell, 8 runs (cell with vacuum): from 21 s (24 atoms, 12 k-points, 9 steps) to 3.1 min (120 atoms, 4 k-points, 14 steps) on 16 vCPUs (AMD EPYC), summing to 7.8 min.", "r²SCAN single point, 8 runs (cell with vacuum): from 12 s (48 atoms, 9 k-points) to 58 s (120 atoms, 6 k-points) on 16 vCPUs, summing to 3.3 min.", "r²SCAN single point, 8 runs: from 8 s (12 atoms, 72 k-points) to 35 s (24 atoms, 15 k-points, cell with vacuum) on 4 vCPUs (AMD EPYC), summing to 2.6 min.", "r²SCAN single point with band energies, 4 runs (cell with vacuum): from 36 s (36 atoms, 15 k-points, bands at 26 k-points) to 2.8 min (120 atoms, 6 k-points, bands at 17 k-points) on 16 vCPUs (AMD EPYC), summing to 5.1 min.", "r²SCAN single point with band energies, 2 runs (12 atoms, bands at 1 k-point): 10 s (48 k-points) and 10 s (40 k-points) on 4 vCPUs (AMD EPYC).", "HSE06 single point, 4 runs: from 10 s (12 atoms, 48 k-points) to 63 s (48 atoms, 4 k-points, cell with vacuum) on 16 vCPUs (AMD EPYC), summing to 2.5 min.", "Together these used 9.9 vCPU-hours.", "These runs were for 4 cuts of its faces together."]}}